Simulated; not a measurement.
{"formula": "MgFeRhPd", "space_group": "F-43m", "property": "magnetic ground state among collinear orders", "method": {"name": "r²SCAN", "program": "dft", "known_error": "On metals of V to Ni other than oxides and halides in our tests, it told rightly whether a magnet has a net moment or is an antiferromagnet in 82 of 96, made strong magnets' net moments 14% too large on average, and gave moments to 13 of 22 that have no magnetic order. Its competing phases and elements may have used any of our builds. Put on one zero, their energies agreed within 0.13 meV per atom in nine of ten, but about one magnetic run in fifty ended in another state."}, "notes": ["The moments are spins alone, and a site's is that within a sphere whose radius is about 0.4 of its atom's shortest bond.", "Moments that are too large can reverse the polarisation's sign, as they do in iron.", "r²SCAN puts the magnetic metals Cr, Fe and Co too low in energy beside many of their compounds, so one that has been made can seem unstable, most of all where that element is among its competing phases.", "In our tests r²SCAN made most magnetic metals' net moments too large, a few by over half. A weak moment can be several times too large, and even a large one may not be real."], "caution": "Some of these results are doubtful; see the notes after them.", "structure": {"cell": {"a": 6.109}, "sites": [["Mg", "4a", 0, 0, 0], ["Fe", "4b", 0.5, 0.5, 0.5], ["Rh", "4c", 0.25, 0.25, 0.25], ["Pd", "4d", 0.75, 0.75, 0.75]], "relaxed_in": "r²SCAN", "starting_structure": "a calculated one from the Alexandria database"}, "values": {"magnetic_order": "ferromagnetic", "kind_of_order_is_decided_in_this_method": true, "net_moment_μB_per_formula_unit": 4.16, "magnetisation_T": 0.85, "site_moments_μB": {"Fe": 3.47, "Rh": 0.63, "Pd": 0.24}, "spin_polarisation_at_fermi_level_percent": -76, "list_of_orders": [{"order": "parallel spins", "energy_meV_per_magnetic_atom": 0}, {"order": "spins opposed in 1/3 of the Fe–Fe pairs at 4.32 Å and 1/3 at 6.11 Å", "energy_meV_per_magnetic_atom": 61}, {"order": "spins opposed in 2/3 of the Fe–Fe pairs at 4.32 Å and none at 6.11 Å", "energy_meV_per_magnetic_atom": 69}, {"order": "spins opposed in 2/3 of the Fe–Fe pairs at 4.32 Å and 1/3 at 6.11 Å", "energy_meV_per_magnetic_atom": 86}]}, "ground_state": {"method": "r²SCAN", "program": "dft", "energy_above_hull_meV_per_atom": 96}, "notes_on_the_results": {"notes": ["By their coarse meshes of k-points, the list's energies can be several meV off.", "The polarisation is averaged over about 0.1 eV, and is negative since it favours the minority spin.", "This is the lowest state found from seven collinear starts. The list's distances and energies, per Fe, are from rougher runs with fewer k-points, on the structure relaxed from parallel spins. With the two compared states relaxed and with the full k-points, the best other state of short period (spins opposed in 2/3 of the pairs at 4.32 Å and none at 6.11 Å) lies 66 meV per Fe higher. An order that turns over less often, as with two layers up and two down, or unevenly, as with one spin in four, lies closer to parallel spins, at +61 meV per Fe in the rougher runs, but isn't counted as the best other state. The list leaves out further states, from +115 up."]}}